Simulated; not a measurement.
{"formula": "CaTi2O(PO4)2", "space_group": "Pnma", "property": "effective masses", "method": {"name": "r²SCAN+U without spin–orbit coupling or phonons, as the bare bands' conductivity masses, averaged over each edge's carriers at 300 K", "program": "The DFT code and BoltzTraP2 26.3.1"}, "notes": ["A carrier's mass is the harmonic mean over directions.", "The distance to the next band is the least at one k-point, among the states within 0.1 eV of the edge.", "A density-of-states mass is that of one band with both spins which would hold as many carriers.", "The moments are held in their order, which a real crystal may have lost at 300 K. Another order, even of nearly the same energy, can halve or double a heavy mass.", "Values are capped at 50 mₑ. A heavier mass is only rough, and the interpolation's noise can make it far too light.", "These masses can depend strongly on the U, and with the same U two codes differed by a quarter in one of our tests. Real carriers in such a crystal may hop as small polarons, which are left out.", "The remaining notes are on the crystal's structure and ground state.", "r²SCAN+U can choose the wrong magnetic order, or give one to a crystal that really has none.", "A U can give moments to a compound with one d electron that really has none, as it does the metal SrVO₃, and VO₂, whose ions really pair."], "caution": "Some of these results are doubtful; see the notes after them.", "values": {"electron_mass_mₑ": "over 50", "electron_masses_by_direction_mₑ": {"along b": 28, "along c": "over 50", "along a": "over 50"}, "electron_density_of_states_mass_mₑ": 19, "effective_density_of_conduction_states_at_300_K_per_cm3": 2e+21, "conduction_bottom_at": "Γ", "distance_to_the_next_conduction_band_of_its_spin_eV": 0.0, "distance_to_the_conduction_bottom_of_the_other_spin_eV": 0.61, "hole_mass_mₑ": 9.5, "hole_masses_by_direction_mₑ": {"along b": 3.5, "along a": "over 50", "along c": "over 50"}, "hole_density_of_states_mass_mₑ": 5.8, "effective_density_of_valence_states_at_300_K_per_cm3": 3.5e+20, "valence_top_at": "Γ", "distance_to_the_next_valence_band_of_its_spin_eV": 0.0, "distance_to_the_valence_top_of_the_other_spin_eV": "over 3"}, "structure": {"cell": {"a": 14.327, "b": 6.551, "c": 7.379}, "sites": [["Ca", "4c", 0.2192, 0.25, 0.1071], ["Ti", "4a", 0, 0, 0], ["Ti", "4c", 0.12, 0.25, 0.6516], ["P", "4c", 0.3113, 0.25, 0.6203], ["P", "4c", 0.4296, 0.25, 0.1377], ["O", "4c", 0.007, 0.25, 0.499], ["O", "4c", 0.065, 0.25, 0.8845], ["O", "4c", 0.24, 0.25, 0.464], ["O", "4c", 0.2524, 0.25, 0.7937], ["O", "4c", 0.4756, 0.25, 0.3301], ["O", "8d", 0.1268, 0.5565, 0.1144], ["O", "8d", 0.1356, 0.5647, 0.6258]], "relaxed_in": "r²SCAN+U (U = 1.4 eV on Ti)", "starting_structure": "a calculated one from the Materials Project"}, "ground_state": {"method": "r²SCAN+U", "program": "dft", "energy_above_hull_meV_per_atom": 0, "magnetic_order": "ferromagnetic", "kind_of_order_is_decided_in_this_method": false}, "notes_on_the_results": {"notes": ["Electrons, whose edge lies at Γ: 27.9 mₑ along b, 57 along c and 860 along a, with a harmonic mean of 55. Their density-of-states mass, that of one band with both spins which would hold as many carriers as all their valleys do, is 18.7 mₑ. Two bands of one spin meet at the edge, to within 5 meV. The other spin's edge lies about 0.61 eV higher.", "Holes, whose edge lies at Γ: 3.48 mₑ along b, 53 along a and 120 along c, with a harmonic mean of 9.53. Their density-of-states mass, that of one band with both spins which would hold as many carriers as all their valleys do, is 5.81 mₑ. At the edge's own wavevector, the next band of its spin lies 0.03 eV lower. Among the states within 0.1 eV of the edge, that vertical distance falls to zero. The other spin's edge lies about 3.19 eV lower.", "The gap of these bands, 1.14 eV, is well under HSE06's, 2.26, but HSE06 can overstate the gaps of such compounds, so either may be the nearer.", "The remaining notes are on the crystal's structure and ground state.", "The magnetic order is undecided, since the lowest states are too close to rank with confidence."], "on_the_method": {"known_error": "We have no test on magnets or on bands as narrow as its electrons' and holes', whose masses depend strongly on the functional and the U, and whose real carriers often hop as small polarons."}}, "run_times": {"this_property": ["r²SCAN+U single point with band energies, 6 runs (56 atoms, 60 k-points, spin-polarised): from 36 s (bands at 2 k-points) to 4.2 min (bands at 320 k-points) on 16 vCPUs (AMD EPYC), summing to 13 min.", "BoltzTraP2, band interpolation and Boltzmann transport (56 atoms, 12 bands, 145 irreducible k-points): 3 s on 4 vCPUs (AMD EPYC).", "Together these used 3.4 vCPU-hours."]}}